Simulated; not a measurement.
{"formula": "Ba4TiRe2O12", "space_group": "R-3m", "property": "magnetic ordering temperature, exchange couplings and magnons", "method": {"name": "r²SCAN linear response, with a classical Monte Carlo", "program": "The DFT code and UppASD 6.0.2"}, "notes": ["These values belong to the calculated collinear order, which may well not be the real one, and another order would have others.", "The spins are turned slightly, with all the electrons free to relax, and the energy is mapped on E = −Σ J e·e over pairs of unit vectors, so a positive J favours parallel spins.", "The response leaves out the U with which the crystal was relaxed.", "The model leaves out anisotropy, which can hold a collinear order against a small gain.", "The Curie–Weiss temperature is much rougher than an ordering temperature, and can have the wrong sign where couplings compete.", "A coupling's neighbours are the number of such pairs that an atom of its first site has, on average.", "The values leave out spin–orbit coupling.", "The remaining notes are on the crystal's structure and ground state.", "The magnetic orders were compared without spin–orbit coupling, which is strong on Re, and can change which is lowest.", "r²SCAN+U can choose the wrong magnetic order, or give one to a crystal that really has none."], "caution": "Some of these results are doubtful; see the notes after them.", "values": {"curie_temperature_K": null, "mean_field_temperature_K": null, "curie_weiss_temperature_K": 228, "model_keeps_the_order": false, "magnon_bandwidth_meV": null, "mean_spins_with_what_they_induce_μB": {"Re": 1.0}, "chief_couplings": [{"pair": "Re–Re", "distance_Å": 4.52, "neighbours": 1, "J_meV": 29.4}, {"pair": "Re–Re", "distance_Å": 5.7, "neighbours": 6, "J_meV": 6.6}, {"pair": "Re–Re", "distance_Å": 5.75, "neighbours": 3, "J_meV": 6.3}, {"pair": "Re–Re", "distance_Å": 7.27, "neighbours": 6, "J_meV": -0.8}, {"pair": "Re–Re", "distance_Å": 8.1, "neighbours": 3, "J_meV": -1.6}, {"pair": "Re–Re", "distance_Å": 9.8, "neighbours": 6, "J_meV": -0.9}]}, "structure": {"cell": {"a": 5.699, "c": 27.697}, "sites": [["Ba", "6c", 0, 0, 0.1326], ["Ba", "6c", 0, 0, 0.2906], ["Ti", "3a", 0, 0, 0], ["Re", "6c", 0, 0, 0.4185], ["O", "18h", 0.1578, 0.8422, 0.453], ["O", "18h", 0.1659, 0.8341, 0.6255]], "relaxed_in": "r²SCAN+U (U = 1.4 eV on Ti)", "starting_structure": "a calculated one from the Open Quantum Materials Database"}, "ground_state": {"method": "r²SCAN+U", "program": "dft", "energy_above_hull_meV_per_atom": 6, "magnetic_order": "ferromagnetic"}, "notes_on_the_results": {"notes": ["An oxide or a halide without a gap is often a false metal, whose couplings can be far from the real crystal's.", "In this calculation it is a metal. The moment on Ti (0.27 μB) counts as induced, and not as a spin. Induced moments are by Hirshfeld's partitioning.", "All of one atom's couplings add up to: Re +58.9 meV. The model fades them out between 12 and 24 Å, and each sum is of the faded ones, though the chief couplings are given whole.", "Cooled in UppASD, the model ends in another collinear order, 2.5 meV per spin below this order. That gain is 7.9% of the cooled state's energy. In that state the Re–Re pairs at 5.75 Å that are parallel in this order have a mean cosine of −1.00, and the Re–Re pairs at 12.77 Å that are parallel in this order have a mean cosine of −1.00.", "In a classical Monte Carlo (UppASD) the cooled state orders at 129 K, against 247 K in mean field. Since that state isn't the collinear order that was calculated, neither of its temperatures is given as a value. Couplings from small turns may not hold so far from the calculated order, so they suggest only that turning some spins would lower it. Moments this small change their size as they turn, which the model leaves out, so the temperatures may be wrong by a factor of two or more.", "The response is on a k-mesh of 392 points, with a smearing of 0.1 eV.", "A metal's distant couplings converge slowly. In our test on 142 metals of up to 16 atoms, by the force theorem, a k-mesh 1.5 times as fine, with the couplings faded out by 36 Å, changed the mean-field temperature by a median 1%. It changed those stiffnesses and magnon speeds that we would give as values by a median 3%, and one in ten by over 14%, and it reversed the order's stability against small turns in 9 of the metals.", "The remaining notes are on the crystal's structure and ground state.", "The Ti and Re ions lie on a symmetry axis and, by a rough count from the net moment, may have their d level partly filled, and no run started from a Jahn–Teller distortion that alternates from ion to ion. So r²SCAN+U could have missed a gap that needs such a distortion, or an order of the orbitals or charges.", "The ground state's Fermi level lies about 0.7 eV above a gap of about 1.9 eV, with 2 electrons between them for every 19 atoms.", "The crystal comes out as a metal with its U, which suits insulators: a U favours moments, and an order of charges or orbitals that would open a gap can be missed."]}, "run_times": {"this_property": ["r²SCAN single point (19 atoms, 64 k-points, spin-polarised, light settings): 36 s on 4 vCPUs (Intel Xeon).", "r²SCAN single point with exchange couplings (19 atoms, 392 k-points, spin-polarised): 6.5 min on 8 vCPUs (Intel Xeon).", "UppASD, classical Heisenberg Monte Carlo temperature scan with the model's ground state (2 spins and 443 couplings per cell, supercells of some thousands of spins): 5.6 min on 2 vCPUs (AMD EPYC).", "Together these used 66 vCPU-minutes."]}}